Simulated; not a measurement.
{"formula": "GeTe", "space_group": "R3m", "property": "point defect", "of": {"defect": "interstitial Mn"}, "method": {"name": "HSE06 supercell at one k-point, with the atoms relaxed from where r²SCAN+rVV10 left them after a search in PBEsol, and corrected for its size, with r²SCAN+rVV10's changes of energy in a larger supercell of 100 atoms", "program": "VASP 6.6.1, with our DFT code for the band gap and the permittivities, our DFT code for the step to the valence-band top and the gap's change on relaxing, and pydefect 0.10.1 for the correction", "known_error": "Twelve levels of V to Ni in five semiconductors, none an oxide or halide, lay 0.2 eV too near the valence band on average and up to 0.75; those tests had no larger supercell and no relaxation in the hybrid. This method failed a later check on impurities in Ge, which was that check's only host with a gap under 1 eV. It missed 9 of 19 measured levels, and we allowed at most a fifth. With each missed one put at a band edge, it was off by 31% of the gap on average, and a guess of mid-gap by 24%. That leaves out 11 more, which it hadn't settled or hadn't been run for. Any check of this hybrid's levels against measurement, here or in the notes, used r²SCAN's step from the supercell's highest filled level to the valence-band top. None was repeated with the hybrid's own step, which is used here. That step is calculated in our DFT code, and is taken to be the same in VASP."}, "notes": ["Charges from +3 to −3 were calculated, in a supercell of 50 atoms whose images lie 10.8 Å apart. There, at one mean-value k-point, away from Γ, VASP relaxed 36 defect structures with PBEsol, and then, with r²SCAN+rVV10, the best at each charge that the defect held. A relaxation stops, often at its first step in the second functional, once it is predicted to gain under 4 meV more in the first or 8 meV in the second, and that gain is counted. One that runs out of steps may have up to 50 meV left. The size correction (after Kumagai and Oba) uses a static permittivity of 39 to 104 by axis.", "Where Mn has a partly filled d or f shell, its levels are less sure, since its starting structures and spins come from semilocal functionals, and a hybrid too can misplace such a shell.", "Only its likeliest places were calculated, so a lower one may have been missed. Only the nearest neighbours are listed, so longer bonds may be left out.", "The remaining notes are on the crystal's structure and ground state.", "A real form can lie above another if it is made at high pressure or temperature. DFT can also misrank two forms, as r²SCAN puts rutile above anatase, and hcp Co above bcc.", "Without spin–orbit coupling, a narrow gap in r²SCAN+rVV10 of a compound of Sb, Te, Hg or Tl can be too wide as well as too narrow."], "caution": "Some of these results are doubtful; see the notes after them.", "values": {"host_band_gap_eV": 0.73, "stable_charges": [2, 1, 0], "further_charges_may_be_stable": true, "transition_levels": [{"charges": "+2/+1", "above_valence_band_eV": 0.49, "below_conduction_band_eV": 0.23}, {"charges": "+1/0", "above_valence_band_eV": null, "below_conduction_band_eV": null}], "capture_of_a_carrier": {"charge_before": 1, "captures": "hole", "zero_phonon_line_eV": 0.49, "relaxation_energy_eV": 0.14, "mean_phonon_energy_meV": 15, "huang_rhys_factor": null, "classical_barrier_to_nonradiative_capture_eV": null, "emission_peak_if_radiative_eV": 0.36, "emission_width_at_300_K_eV": 0.2}}, "structure": {"cell": {"a": 4.172, "c": 10.81}, "sites": [["Ge", "3a", 0, 0, 0], ["Te", "3a", 0, 0, 0.4677]], "relaxed_in": "r²SCAN+rVV10", "starting_structure": "a calculated one from the Materials Project"}, "ground_state": {"method": "r²SCAN+rVV10", "program": "our DFT code", "energy_above_hull_meV_per_atom": 24, "magnetic_order": "none"}, "notes_on_the_results": {"notes": ["VASP then relaxed the perfect cell and six of the defect's structures in HSE06, on the same lattice but without dispersion forces. The perfect cell's atoms moved by up to 0.01 Å, which gained 0.02 eV, and the defect's structures were given the same moves beforehand. The valence-band top is the perfect cell's highest level, moved by HSE06's own step from its k-point to the true top, and the gap of 0.7 eV is HSE06's by our DFT code. These values leave out spin–orbit coupling, which narrows the ground state's gap by 0.08 eV. The step from the perfect cell's highest filled level to the valence-band top is 0.48 eV, by two HSE06 runs in our DFT code: the relaxed perfect supercell at its one k-point, and the crystal's own cell on a k-mesh, with its atoms given that part of the supercell's moves which keeps the crystal's symmetry. Having only one k-point shifts that level, usually downwards through the exact exchange, and counting the step from it cancels that error.", "With r²SCAN+rVV10, VASP also relaxed the states that are stable or nearly so in a larger supercell, of 100 atoms whose images lie 14.0 Å apart, and corrected them likewise. That changed their energies by −0.02 eV at +2, +0.02 eV at +1 and +0.02 eV at 0. HSE06 wasn't run in that cell, and its energies at those charges are given the same changes.", "As the Fermi level rises through the gap, the defect's charge goes from +2 to +1, then 0. (+2/+1) lies 0.49 eV above the valence-band top and 0.23 eV below the conduction-band bottom. (+1/0) isn't settled: at a charge of 0, a further electron may well be held like the one before it, but this method can't show by how much. It isn't known whether the defect can turn negative.", "Counting from the valence-band top, the study from r²SCAN+rVV10's energies, in the same gap, has (+2/+1) at 0.32 eV; (+1/0) not settled.", "At a charge of +2, with five unpaired electrons and 93% of the atoms' spin on one Mn, it has 4 Te at 2.70 to 2.79 Å and 4 Ge at 2.81 to 2.91 Å. At a charge of +1, with four unpaired electrons and 90% of the atoms' spin on one Mn, it has 4 Ge at 2.73 to 2.90 Å and 4 Te at 2.73 to 2.80 Å.", "The defect's own relaxation in HSE06 gained 0.03 eV at +2, 0.07 eV at +1 and 0.13 eV at 0.", "At a charge of +1 the defect can capture a hole from the valence-band top, which frees 0.49 eV. The atoms then move, by 3.5 amu^½ Å in mass-weighted distance, and give 0.14 eV to phonons, so the emission peaks at 0.36 eV. Of that relaxation, 0.03 eV is the correction for the cell's size, mostly for the ions' polarisation beyond it. The motion and its forces are only those within the cell. By the forces that set off that motion, the phonons' mean energy is 15 meV. That makes the band 0.11 eV wide at half its height in the cold, and 0.20 eV at 300 K. The classical barrier to capture and the Huang–Rhys factor are too sensitive to the small forces that were left on the initial structure to be given. Any error in HSE06's gap passes into these energies. Stiff modes rule the phonons' mean energy, so a Huang–Rhys factor made from it would be a lower bound. This isn't the light of a transition within Mn's own d or f shells, which wasn't calculated. In our one test, HSE06 put the emission of C in GaN 0.6 eV too low.", "These further numbers aren't settled. States at a charge of −1, −2 and −3 aren't counted, since a carrier is held only weakly or loosely, and a distortion that wasn't calculated might trap it. If they are counted, then by HSE06's own states, at +2, +1, 0, −1, −2 and −3, (+1/−3) lies 0.01 eV below the conduction-band bottom, (+1/0) lies 0.03 eV inside the conduction band, the uncounted state at a charge of −1 misses being stable by 0.04 eV and the uncounted state at a charge of −2 misses being stable by 0.13 eV. The energy of so spread an electron depends on the cell. At its one k-point, the perfect crystal's lowest empty level lies 0.37 eV above the conduction-band bottom, and the electron gains up to 0.10 eV by exchange with itself.", "The functionals r²SCAN+rVV10, HSE06 and DD-RSH-CAM agree that this defect can turn positive (a donor level), and that it is stable at a charge of +2, +1 and 0. A level counts here however deep it is, and needn't dope the crystal. Further charges may be stable in each. The one level that can be compared is (+2/+1): r²SCAN+rVV10 and HSE06 put it 44% and 67% of the way up their gaps, and differ by 23% of the gap. Levels that aren't settled in r²SCAN+rVV10, HSE06 or DD-RSH-CAM are left out of this comparison, and the functionals may differ more on those. These results aren't independent: each hybrid starts from r²SCAN+rVV10's structures and spins and tries no other charge, and r²SCAN+rVV10 takes HSE06's band edges.", "The remaining notes are on the crystal's structure and ground state.", "The crystal lies 24 meV per atom above another structure of this formula, one from Alexandria in space group R-3m, whose strongest bonds, judged by their lengths, form layers."]}, "run_times": {"this_property": ["Our DFT code, r²SCAN single point, 2 runs (2 atoms): 4 s (9×9×9 k-mesh) and 7 s (196 k-points) on 4 vCPUs (Intel Xeon).", "Our DFT code, r²SCAN single point with band energies, 4 runs (2 atoms): from 4 s (432 k-points, bands at 45 k-points) to 12 s (432 k-points, bands at 249 k-points) on 4 vCPUs, summing to 24 s.", "Our DFT code, HSE06 single point with band energies (2 atoms, 7×7×7 k-mesh, bands at 8 k-points): 24 s on 16 vCPUs (AMD EPYC).", "Our DFT code, r²SCAN DFPT Γ-point phonons, permittivity and Born charges with their ground state (2 atoms, 9×9×9 k-mesh, 18×18×18 k-mesh for the density and further k-points of its own for the field's response): 2.0 min on 4 vCPUs (AMD EPYC).", "pydefect, finite-size charge corrections, 49 runs: 1 to 4 s each on 4 vCPUs, summing to 1.9 min.", "Our DFT code, HSE06 single point of the perfect supercell for the step to the valence-band top (50 atoms, 1 k-point): 50 s on 16 vCPUs (Intel Xeon).", "Our DFT code, HSE06 single point with band edges, on the relaxed atoms, for the step to the valence-band top (2 atoms, 448 k-points): 31 s on 16 vCPUs (Intel Xeon).", "Our DFT code, HSE06 single point with band edges for the step to the valence-band top (2 atoms, 448 k-points): 7 s on 16 vCPUs (Intel Xeon).", "Its runs, timed or not, include those on the perfect crystal, and the semilocal search for the defect's structures."]}}